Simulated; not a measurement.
{"formula": "Tl2Hg3Te4", "space_group": "C2/c", "property": "an insulator's quasiparticle gap, as photoemission measures it", "method": {"name": "G₀W₀, starting from the crystal as relaxed in r²SCAN+rVV10", "program": "dft", "settings": {"start": "HSE06"}, "as_run": ["G₀W₀ from HSE06, by the DFT code, on the structure that r²SCAN+rVV10 relaxed in the DFT code, with the screening's full dependence on frequency and without spin–orbit coupling or phonons."], "by_quantity": ["band gap, least direct gap: G₀W₀ from HSE06"], "in_general": "One step of many-body perturbation theory corrects a starting functional's band edges for screened exchange and correlation. Excitons, phonons and spin–orbit coupling, which usually lower absorption edges, are left out. Started from r²SCAN it averaged 0.1 eV above 24 simple solids' measured gaps, and started from HSE06 0.3, scattering by 0.2. From r²SCAN, shallow filled d levels left gaps too narrow, by 1.4 eV in CuCl and 0.5 in ZnO, probably partly because our basis is incomplete. The DFT code calculates the quasiparticle levels. Our own scripts extrapolate them in plane waves and k-points, interpolate the corrections onto the crystal's denser bands, and for heavy atoms may estimate spin–orbit coupling from its effect in r²SCAN."}, "notes": ["G₀W₀ from HSE06, by the DFT code, on the structure that r²SCAN+rVV10 relaxed in the DFT code, with the screening's full dependence on frequency and without spin–orbit coupling or phonons."], "structure": {"cell": {"a": 12.718, "b": 7.432, "c": 13.809, "beta": 117.38}, "sites": [["Tl", "8f", 0.1561, 0.0887, 0.0424], ["Hg", "4e", 0, 0.1399, 0.25], ["Hg", "8f", 0.0571, 0.3749, 0.6521], ["Te", "8f", 0.1064, 0.3658, 0.4368], ["Te", "8f", 0.1872, 0.0964, 0.7698]], "relaxed_in": "r²SCAN+rVV10", "starting_structure": "a measured one from the Crystallography Open Database"}, "values": {"band_gap_by_G₀W₀_from_HSE06_in_eV": 1.52, "least_direct_gap_by_G₀W₀_from_HSE06_in_eV": 1.52, "excess_of_the_least_direct_gap_over_the_band_gap_by_G₀W₀_from_HSE06_in_eV": 0}, "notes_on_the_results": {"notes": ["Band gap by G₀W₀: 1.52 eV, direct, at Γ.", "In HSE06, G₀W₀'s two edge states lie 1.31 eV apart. With bare exact exchange in place of HSE06's exchange and correlation they would lie 6.0 eV apart, so screening takes back 4.4 eV. The quasiparticles' weights Z are 0.77 at the top and 0.79 at the bottom.", "Convergence: 9 k-points, with the screening and the empty bands cut off at 100 eV, give an unconverged 1.47 eV. Extrapolating the mesh, from 4 and 9 points, changes that by +0.04 eV. Extrapolating the basis, by runs with harder PAW files and cutoffs of up to 260 eV on a coarser mesh, from r²SCAN, and by a remainder that is fitted to higher cutoffs in small cells, changes it by +0.01 eV. The numerical error is about ±0.06 eV, mostly from the basis.", "Spin–orbit coupling narrows r²SCAN's gap by 0.14 eV."], "on_the_method": {"caveats": ["The numerical error is about ±0.06 eV, mostly from the basis."], "uncertainty_of_the_calculation": {"band gap": "0.06 eV"}}}, "run_times": {"this_calculation": ["G₀W₀@HSE06 quasiparticle energies with their ground state (18 atoms, 4 k-points, 1,466 bands, 100 eV screening cutoff): 50 s on 16 vCPUs (AMD EPYC).", "G₀W₀@HSE06 quasiparticle energies with their ground state (18 atoms, 9 k-points, 1,466 bands, 100 eV screening cutoff): 59 s on 60 vCPUs (AMD EPYC).", "G₀W₀@r²SCAN quasiparticle energies with their ground state, 2 runs (18 atoms, 1 k-point): 24 s (1,466 bands, 100 eV screening cutoff) and 37 s (1,582 bands, 105 eV screening cutoff) on 4 vCPUs.", "G₀W₀@r²SCAN quasiparticle energies with their ground state (18 atoms, 1 k-point, 2,955 bands, 165 eV screening cutoff): 32 s on 16 vCPUs (AMD EPYC).", "G₀W₀@r²SCAN quasiparticle energies with their ground state (18 atoms, 1 k-point, 5,682 bands, 260 eV screening cutoff): 94 s on 60 vCPUs (AMD EPYC).", "r²SCAN+rVV10 single point with band energies (18 atoms, 50 k-points, bands at 3 k-points): 22 s on 4 vCPUs (AMD EPYC).", "r²SCAN single point, 2 runs (18 atoms): 10 s (15 k-points) and 25 s (60 k-points) on 4 vCPUs.", "r²SCAN single point with band energies, 2 runs (18 atoms, 50 k-points): 33 s (bands at 22 k-points) and 1.9 min (bands at 90 k-points) on 4 vCPUs.", "r²SCAN+SOC single point with band energies (18 atoms, 30 k-points, with a search for the band edges over many further k-points): 65 s on 16 vCPUs (AMD EPYC).", "Together these used 3.5 vCPU-hours."]}}